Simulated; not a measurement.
{"subject": "Segregation of Cu as an interstitial, at charge 0, to the Σ5 (001) twist boundary of Si (diamond)", "series": ["Guests as interstitials at the Σ5 (001) twist boundary of Si (diamond), in which the guest or its charge changes", "Cu as an interstitial, at charge 0, at the grain boundaries of Si (diamond), in which the boundary changes"], "method": "Plane-wave PAW r²SCAN, at a cutoff of 450 eV, with no spin–orbit coupling, zero-point energy or entropy. The periodic cell has 252 sites and one guest for every 1.48 nm² of the boundary, 12.2 Å from its images. Its size is fixed, and its second boundary is 15.7 Å away. The learned potential PET-MAD proposed forms at the boundary from 90 starts. r²SCAN relaxed 9 of those forms, mostly the likeliest to be lowest, and then 9 distortions of its lowest. The perfect crystal, in a cell of 216 sites, was searched likewise. Throughout, the perfect crystal included, the guest is an added atom. It may prefer another sort of site, which isn't compared here. The boundary has more symmetry than the whole cell, so some of the forms that were relaxed may be near copies. Only the lowest of any that match is listed. A guest beside a vacancy wasn't tried, and a large one may lie lower there. Relaxations ran to 0.015 eV/Å, looser than the program's default, on 4 k-points with a Gaussian smearing of 0.01 eV. Each energy is a single point, with a search for lower electronic states, extrapolated to no smearing. The other cells' meshes are about as dense. The other methods are such single points on r²SCAN's lowest structures, scaled to their own volume of Si: HSE06 (360 eV, lengths × 0.999), DD-PBE0 (360 eV, lengths × 1.0024) and PBEsol (360 eV, lengths × 0.9978). DD-PBE0 is the dielectric-dependent hybrid, with 8.5% of exact exchange, from r²SCAN's ε∞ of the crystal. The hybrids' search is the program's lighter one, without its test of stability. Levels are one-electron energies, averaged over the k-points and counted from the perfect crystal's valence edge in the same method. Up to four near the gap are listed, if they lie in it or have a fifth of their weight near the guest. Neighbours are an element's atoms up to 1.25 times as far as its nearest. A Bader charge is left out where the program warned that the basins are ill-defined. A segregation energy is a form's energy less that of the guest's lowest form in the perfect crystal, so a negative one means that the boundary binds it. Whether the guest would dissolve or precipitate isn't tested.", "known_errors": "In our tests on 11 cases in semiconductors, twice the area moved the lowest segregation energy by 0.02 eV on average (5% of the mean size, and at most 0.15 eV). Harder searches on other potentials found a form over 0.05 eV lower, in the bulk or at the boundary, in none of 20 random cases.", "lab_check": "Too few measurements could be compared to pass or fail our segregation energies in semiconductors. The mean error of r²SCAN was 0.62 eV for 3 enthalpies in polycrystalline Si (52% of their size, with all of ours too weakly bound). The median of three of our higher-energy boundaries stood for a polycrystal.", "clean_boundary": {"method": "r²SCAN", "crystal": "diamond", "sigma": 5, "disorientation_deg": 36.87, "energy_J_m2": 0.833, "excess_volume_A": -0.2, "work_of_separation_J_m2": 2.68, "roomiest_hole_radius_A": 2.56, "roomiest_hole_radius_in_the_bulk_A": 2.36, "repeat_in_coincidence_cells": 1, "found_by": "A search of 7,243 trials on interatomic potentials, ranked by the learned PET-MAD, varied the grains' slide, the boundary's number of atoms and its repeat, at the crystal's composition. r²SCAN relaxed the lowest candidates, and this is the lowest of those that ended soundly, or the simplest that ties with it. Another form lies within 3% of its energy."}, "gap_of_the_perfect_crystal_eV": {"r²SCAN": 0.77, "HSE06": 1.14, "DD-PBE0": 0.99, "PBEsol": 0.47}, "doubts": ["Some of these results are doubtful; see the notes after them."], "in_the_perfect_crystal": [{"form": "interstitial", "r²SCAN": {"nearest_site_of_the_clean_cell_A": 2.35, "guest_to_neighbours_A": {"Si": [2.42, 2.42, 2.42, 2.42, 2.73, 2.73, 2.73, 2.74, 2.74, 2.74]}, "guest_Voronoi_volume_A3": 15.1, "largest_move_of_the_host_A": 0.06, "guest_Bader_charge_e": 0.1, "guest_Hirshfeld_moment_muB": 0.0, "cell_moment_muB": 0.01, "levels": [{"eV": 0.78, "filling": 0.5, "share_on_the_guest": 0.08, "share_within_3.2_A": 0.24}]}, "HSE06": {"guest_Hirshfeld_moment_muB": 0.04, "levels": [{"eV": 1.13, "filling": 0.8, "share_on_the_guest": 0.08, "share_within_3.2_A": 0.24}, {"eV": 1.19, "filling": 0.2, "share_on_the_guest": 0.07, "share_within_3.2_A": 0.2}]}, "DD-PBE0": {"guest_Hirshfeld_moment_muB": 0.0}, "PBEsol": {"guest_Hirshfeld_moment_muB": 0.0}}], "at_the_boundary": [{"form": "interstitial, on the plane", "r²SCAN": {"nearest_site_of_the_clean_cell_A": 2.27, "guest_to_neighbours_A": {"Si": [2.36, 2.36, 2.53, 2.54, 2.6, 2.6, 2.8, 2.8]}, "guest_Voronoi_volume_A3": 15.3, "largest_move_of_the_host_A": 0.17, "guest_Bader_charge_e": 0.0, "guest_Hirshfeld_moment_muB": 0.06, "cell_moment_muB": 1.0, "levels": [{"eV": 0.76, "filling": 1.0, "share_on_the_guest": 0.08, "share_within_3.2_A": 0.34}, {"eV": 0.92, "filling": 0.0, "share_on_the_guest": 0.05, "share_within_3.2_A": 0.25}], "segregation_energy_eV": -0.57}, "HSE06": {"guest_Hirshfeld_moment_muB": 0.07, "levels": [{"eV": 0.99, "filling": 1.0, "share_on_the_guest": 0.08, "share_within_3.2_A": 0.37}, {"eV": 1.3, "filling": 0.0, "share_on_the_guest": 0.05, "share_within_3.2_A": 0.24}]}, "DD-PBE0": {"guest_Hirshfeld_moment_muB": 0.0}, "PBEsol": {"guest_Hirshfeld_moment_muB": 0.0}}, {"form": "interstitial, 2.0 Å from the plane", "r²SCAN": {"nearest_site_of_the_clean_cell_A": 2.23, "guest_to_neighbours_A": {"Si": [2.37, 2.41, 2.45, 2.47, 2.52, 2.63, 2.74, 2.86]}, "guest_Voronoi_volume_A3": 16.1, "largest_move_of_the_host_A": 0.14, "guest_Hirshfeld_moment_muB": 0.08, "cell_moment_muB": 1.0, "levels": [{"eV": 0.77, "filling": 1.0, "share_on_the_guest": 0.1, "share_within_3.2_A": 0.31}, {"eV": 0.9, "filling": 0.0, "share_on_the_guest": 0.08, "share_within_3.2_A": 0.25}], "segregation_energy_eV": -0.41}}, {"form": "interstitial, 1.9 Å from the plane", "r²SCAN": {"nearest_site_of_the_clean_cell_A": 2.23, "guest_to_neighbours_A": {"Si": [2.37, 2.42, 2.45, 2.47, 2.52, 2.63, 2.73, 2.85]}, "guest_Voronoi_volume_A3": 16.1, "largest_move_of_the_host_A": 0.14, "guest_Hirshfeld_moment_muB": 0.08, "cell_moment_muB": 1.0, "levels": [{"eV": 0.77, "filling": 1.0, "share_on_the_guest": 0.1, "share_within_3.2_A": 0.31}, {"eV": 0.91, "filling": 0.0, "share_on_the_guest": 0.08, "share_within_3.2_A": 0.25}], "segregation_energy_eV": -0.41}}, {"form": "interstitial, 1.5 Å from the plane", "r²SCAN": {"nearest_site_of_the_clean_cell_A": 2.4, "guest_to_neighbours_A": {"Si": [2.46, 2.46, 2.54, 2.57, 2.62, 2.62, 2.67, 2.97]}, "guest_Voronoi_volume_A3": 16.8, "largest_move_of_the_host_A": 0.06, "guest_Hirshfeld_moment_muB": 0.09, "cell_moment_muB": 1.0, "levels": [{"eV": 0.85, "filling": 1.0, "share_on_the_guest": 0.1, "share_within_3.2_A": 0.3}, {"eV": 0.95, "filling": 0.0, "share_on_the_guest": 0.07, "share_within_3.2_A": 0.22}], "segregation_energy_eV": -0.35}}, {"form": "interstitial, 1.4 Å from the plane", "r²SCAN": {"nearest_site_of_the_clean_cell_A": 2.4, "guest_to_neighbours_A": {"Si": [2.46, 2.46, 2.54, 2.57, 2.61, 2.63, 2.67, 2.96]}, "guest_Voronoi_volume_A3": 16.8, "largest_move_of_the_host_A": 0.06, "guest_Hirshfeld_moment_muB": 0.09, "cell_moment_muB": 1.0, "levels": [{"eV": 0.85, "filling": 1.0, "share_on_the_guest": 0.1, "share_within_3.2_A": 0.3}, {"eV": 0.95, "filling": 0.0, "share_on_the_guest": 0.07, "share_within_3.2_A": 0.23}], "segregation_energy_eV": -0.35}}, {"form": "interstitial, 2.4 Å from the plane", "r²SCAN": {"nearest_site_of_the_clean_cell_A": 2.24, "guest_to_neighbours_A": {"Si": [2.39, 2.39, 2.61, 2.65, 2.69, 2.7, 2.74]}, "guest_Voronoi_volume_A3": 17.4, "largest_move_of_the_host_A": 0.15, "guest_Bader_charge_e": 0.06, "guest_Hirshfeld_moment_muB": 0.1, "cell_moment_muB": 1.0, "levels": [{"eV": 0.74, "filling": 1.0, "share_on_the_guest": 0.12, "share_within_3.2_A": 0.38}, {"eV": 0.9, "filling": 0.0, "share_on_the_guest": 0.09, "share_within_3.2_A": 0.31}], "segregation_energy_eV": -0.33}}], "lowest_form": {"segregation_energy_eV": {"r²SCAN": -0.57, "HSE06": -0.61, "DD-PBE0": -0.56, "PBEsol": -0.49}, "agreement": "The methods agree on the sign. In r²SCAN, HSE06, DD-PBE0 and PBEsol the boundary binds the guest. They span 0.12 eV, or 20% of the largest."}, "structure": {"about": "The lowest form at the boundary, relaxed in r²SCAN, in Å, from the guest outwards. The boundary is normal to z.", "cell": [[8.608, 8.608, 0.0], [-8.608, 8.608, 0.0], [1.537, -4.303, 33.903]], "atoms": "Cu 0.00 0.00 0.00; Si -0.48 1.92 1.29; Si 0.48 1.92 -1.30; Si -2.47 -0.46 -0.35; Si 2.47 -0.46 0.35; Si -0.91 -1.82 -1.61; Si 0.92 -1.83 1.61; Si -2.09 0.29 1.84; Si 2.09 0.28 -1.84; Si 0.00 -3.29 0.00; Si -0.68 -1.03 3.11; Si 0.69 -1.03 -3.12; Si -2.90 1.39 -1.78; Si 2.91 1.38 1.77; Si 1.10 2.18 3.03; Si -1.10 2.19 -3.04; Si 1.60 3.87 -0.87; Si -1.59 3.87 0.87; Si 0.20 0.63 4.51; Si -0.19 0.64 -4.51; Si -4.27 -1.96 0.03; Si 4.28 -1.96 -0.03; Si -3.34 3.34 -0.63; Si 3.34 3.33 0.63; Si -2.52 -2.64 -3.14; Si 2.53 -2.64 3.14; Si -1.61 -4.74 0.89; Si 1.62 -4.74 -0.89; Si 4.01 0.70 -3.14; Si -4.01 0.70 3.14; Si 0.00 5.35 0.00; Si -1.59 -2.74 4.41; Si 1.58 -2.75 -4.42; Si 4.67 0.71 3.06; Si -4.68 0.72 -3.06; Si -4.17 -3.46 -1.82; Si 4.18 -3.46 1.81; Si -3.63 -0.98 -4.40; Si 3.63 -0.98 4.41; Si -2.58 4.30 2.96; Si 2.58 4.30 -2.96; Si -2.57 -4.32 2.99; Si 2.57 -4.32 -2.99; Si -4.42 -3.47 1.85; Si 4.42 -3.47 -1.86; Si -3.26 2.50 4.39; Si 3.26 2.50 -4.40; Si -5.71 1.37 1.77; Si 5.71 1.37 -1.77; Si -1.94 -0.16 -5.82; Si 1.95 -0.16 5.84; Si -6.12 -0.52 0.40; Si 6.12 -0.52 -0.40; Si -1.56 1.58 5.76; Si 1.56 1.59 -5.78; Si 1.80 4.05 4.37; Si -1.79 4.05 -4.39; Si 5.27 3.33 -0.62; Si 3.35 -5.28 0.62; Si 1.77 -4.53 4.31; Si -1.76 -4.53 -4.32; Si 5.03 -1.00 -4.44; Si -5.02 -1.01 4.45; Si -0.46 -6.70 1.12; Si 0.12 -3.65 5.75; Si 0.46 -6.70 -1.12; Si -6.59 0.23 -1.74; Si 6.59 0.24 1.74; Si -0.13 -3.66 -5.77; Si 3.31 -1.90 -5.76; Si -3.31 -1.90 5.78; Si 0.99 6.75 1.63; Si -0.98 6.75 -1.63; Si 1.06 -6.42 2.95; Si -1.06 -6.42 -2.95; Si -2.52 5.92 -3.18; Si -6.08 -2.69 3.18; Si 5.36 2.49 4.39; Si -5.36 2.49 -4.40; Si 1.04 -1.92 7.11; Si -1.06 -1.92 -7.11; Si 1.56 5.86 -4.38; Si -1.56 5.87 4.37; Si 2.45 -0.16 -7.09; Si 3.58 3.28 5.74; Si -2.44 -0.15 7.11; Si -3.59 3.28 -5.74; Si 0.12 4.96 5.75; Si -0.12 4.95 -5.78; Si -2.75 1.58 -7.15; Si 2.77 1.58 7.16; Si -0.72 3.27 7.14; Si 0.72 3.28 -7.19; Si -5.32 -1.90 -5.74; Si 5.32 -1.90 5.76; Si 0.64 7.58 -3.08; Si 5.05 3.30 -5.71; Si 0.69 -1.03 -8.42; Si -0.70 -1.03 8.45; Si 3.56 -5.31 5.71; Si 7.97 -1.02 3.07; Si 1.02 2.42 8.48; Si 6.71 -0.15 -5.83; Si -6.70 -0.15 5.84; Si -1.03 2.41 -8.52; Si -0.71 -5.33 7.14; Si 0.72 -5.33 -7.19; Si -4.18 -3.62 7.13; Si 4.43 -3.61 7.10; Si -0.18 -7.95 -4.48; Si 0.20 -7.95 4.48; Si -1.55 -7.03 5.77; Si -7.05 1.59 -5.78; Si 2.74 -2.75 8.50; Si -2.76 -2.75 -8.51; Si 5.87 1.59 -7.13; Si -6.17 -0.17 -7.09; Si 6.17 -0.16 7.11; Si 4.16 0.68 -8.46; Si -4.14 0.70 8.51; Si -4.46 0.67 -8.47; Si 4.17 5.00 -7.10; Si 4.48 0.69 8.52; Si -2.46 4.13 8.47; Si -4.44 5.00 -7.13; Si 2.47 4.16 -8.51; Si 1.02 6.69 7.12; Si -1.04 6.69 -7.11; Si -0.14 0.66 -9.83; Si 0.17 0.70 9.83; Si -2.44 -4.48 8.47; Si 2.46 -4.45 -8.52; Si -1.58 -2.75 9.82; Si 1.53 -2.69 -9.84; Si 2.76 -7.02 7.15; Si 1.02 -6.18 8.49; Si 3.59 -1.03 9.88; Si -3.63 -1.03 -9.89; Si -1.03 -6.19 -8.52; Si 3.35 2.40 -9.81; Si -3.26 2.42 9.86; Si -2.75 5.86 -8.51; Si -5.88 -2.75 8.50; Si 1.87 4.13 9.85; Si -1.88 4.15 -9.87; Si 1.88 -4.48 9.85; Si -1.89 -4.46 -9.87; Si 4.98 -1.03 -9.88; Si -5.02 -1.02 9.87; Si 1.60 1.59 -11.12; Si 0.70 7.58 -8.43; Si -1.84 -0.24 -11.21; Si 1.86 -0.14 11.23; Si -5.27 2.39 -9.81; Si -1.53 1.56 11.22; Si 5.35 2.42 9.86; Si 1.55 5.91 -9.85; Si 7.90 -1.03 8.47; Si 0.14 -3.63 11.17; Si -0.16 -3.61 -11.22; Si -3.28 -1.90 11.21; Si 3.19 -1.80 -11.26; Si 3.61 3.27 11.18; Si -3.58 3.24 -11.21; Si 0.13 4.97 11.17; Si -0.15 4.99 -11.22; Si 7.02 -2.76 9.82; Si 5.33 -1.90 11.22; Si 0.16 -7.91 9.83; Si -5.42 -1.80 -11.27; Si 0.96 -1.91 12.51; Si 5.03 3.23 -11.22; Si -2.42 -0.16 12.56; Si -1.18 -2.04 -12.62; Si -2.53 1.54 -12.54; Si 2.48 0.07 -12.65; Si 3.61 -5.33 11.18; Si 0.76 3.27 -12.52; Si 2.77 1.60 12.58; Si -0.67 3.27 12.61; Si -6.75 -0.14 11.23; Si -7.01 1.59 -11.13; Si -1.53 -7.05 11.23; Si -0.14 9.26 -9.83; Si 0.76 -5.33 -12.52; Si -0.66 -5.33 12.61; Si -4.16 -3.63 12.56; Si 4.45 -3.64 12.56; Si 3.93 4.93 -12.44; Si -0.73 -1.06 13.91; Si 6.19 -0.16 12.56; Si -0.62 2.01 -13.85; Si 6.08 1.53 -12.54; Si -6.13 0.07 -12.65; Si -1.84 8.37 -11.21; Si -4.68 4.93 -12.44; Si 1.12 2.50 13.99; Si -1.17 6.56 -12.62; Si 2.70 -2.71 13.84; Si -3.03 -2.88 -13.76; Si 0.94 0.33 -14.47; Si -4.30 0.88 -13.84; Si 4.31 0.88 -13.84; Si -4.14 0.68 13.94; Si 4.47 0.68 13.94; Si 2.77 -7.01 12.58; Si 2.37 4.11 -13.98; Si -7.65 -1.91 12.51; Si -0.21 -1.63 -14.71; Si -2.46 -4.54 13.93; Si 0.37 0.62 15.16; Si -3.03 5.72 -13.76; Si -5.91 -2.71 13.84; Si 1.12 -6.10 13.99; Si -0.62 -6.60 -13.85; Si -3.89 -1.08 -14.98; Si -1.76 -2.76 15.25; Si 3.55 -1.03 15.24; Si 4.72 -1.09 -14.98; Si -3.13 2.25 15.34; Si -6.24 4.11 -13.97; Si 6.15 -4.55 13.93; Si 3.86 2.77 -15.20; Si 1.38 -3.10 -15.59; Si 7.88 -1.07 13.92; Si 1.83 -4.23 15.37; Si 1.83 4.37 15.37; Si -5.06 -1.03 15.24; Si -4.75 2.77 -15.20; Si -1.09 2.77 -15.98; Si -0.21 6.98 -14.71; Si -1.95 -1.08 -16.21; Si -7.67 0.33 -14.47; Si -2.92 4.21 -15.59; Si -2.92 -4.40 -15.59; Si -1.27 1.42 16.48; Si 1.38 5.51 -15.59; Si 1.94 -0.20 16.69; Si 1.84 0.33 -16.72; Si 2.98 -1.63 -16.48; Si -3.12 -6.35 15.33; Si 0.00 -3.42 16.56; Si 6.85 -2.77 15.25; Si -1.09 -5.84 -15.99; Si -3.68 -2.30 16.57; Si 0.37 -7.98 15.16; Si 0.00 5.19 16.56; Si 4.93 -2.30 16.57; Si -5.62 -1.63 -16.48; Si -1.95 7.53 -16.21; Si -1.27 -7.19 16.48; Si -6.77 0.33 -16.72; Si 1.94 -8.80 16.69"}, "notes_on_the_results": {"doubts": ["In DD-PBE0, in the perfect crystal and at the boundary, the program questioned a state or an energy (uneven_filling)."]}, "run_times": ["relaxations with the learned potential PET-MAD, which propose the guest's sites, 2 runs (216 to 252 atoms): 232 to 1,085 s each on 16 vCPUs (AMD EPYC).", "r²SCAN relaxation (216 atoms): 112 s on 8 vCPUs (AMD EPYC).", "r²SCAN relaxation, in which at least one calculation stopped for want of memory, 8 runs: 134 to 382 s each on 8 vCPUs (AMD EPYC).", "r²SCAN relaxation, 11 runs (217 to 253 atoms): 117 to 2,698 s each on 16 vCPUs (AMD EPYC).", "r²SCAN relaxation, 11 runs (217 to 253 atoms): 35 to 75 s each on one H200.", "r²SCAN relaxation, 6 runs (217 to 253 atoms): 12 to 98 s each on one H100.", "r²SCAN single point, with a search for lower electronic states, in the DFT code, 7 runs (216 to 253 atoms): 15 to 60 s each on one H200.", "r²SCAN band edges of the perfect crystal (2 atoms): 3 s on 16 vCPUs (AMD EPYC).", "HSE06 stresses of the perfect crystal, for its lattice, in the DFT code (2 atoms): 7 s on 16 vCPUs (AMD EPYC).", "HSE06 single point, with a search for lower electronic states, in the DFT code, 3 runs (217 to 253 atoms): 37 to 153 s each on one H200.", "HSE06 single point, with a search for lower electronic states, in the DFT code (216 atoms): 40 s on one H100.", "HSE06 band edges of the perfect crystal (2 atoms): 5 s on 16 vCPUs (AMD EPYC).", "r²SCAN electronic permittivity of the perfect crystal (2 atoms): 3 s on 16 vCPUs (AMD EPYC).", "DD-PBE0 stresses of the perfect crystal, for its lattice, in the DFT code (2 atoms): 12 s on 16 vCPUs (AMD EPYC).", "DD-PBE0 single point, with a search for lower electronic states, in the DFT code, 4 runs (216 to 253 atoms): 31 to 62 s each on one H200.", "DD-PBE0 band edges of the perfect crystal (2 atoms): 5 s on 16 vCPUs (AMD EPYC).", "PBEsol stresses of the perfect crystal, for its lattice, in the DFT code (2 atoms): 3 s on 16 vCPUs (AMD EPYC).", "PBEsol single point, with a search for lower electronic states, in the DFT code, 4 runs (216 to 253 atoms): 13 to 29 s each on one H200.", "PBEsol band edges of the perfect crystal (2 atoms): 4 s on 16 vCPUs (AMD EPYC).", "r²SCAN single point, with a search for lower electronic states, in the DFT code, 2 runs (253 atoms): 40 to 44 s each on one H100."]}